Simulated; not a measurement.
{"formula": "Sc5CoPt4", "space_group": "P4/mmm", "property": "a calculation that gave no result", "of": {"calculation": "a calculation of field gradients", "settings": {"element": "Pt", "spin_orbit": false}}, "method": {"name": "a calculation of field gradients, for the crystal as relaxed in r²SCAN", "program": "dft"}, "notes": ["The remaining notes are on the crystal's structure and ground state.", "r²SCAN puts the magnetic metals Cr, Fe and Co too low in energy beside many of their compounds, so one that has been made can seem unstable, most of all where that element is among its competing phases.", "r²SCAN can give a metal moments that are too large, or that the real one lacks, and can choose the wrong order."], "structure": {"cell": {"a": 3.285, "c": 16.061}, "sites": [["Sc", "1a", 0, 0, 0], ["Sc", "2g", 0, 0, 0.2031], ["Sc", "2g", 0, 0, 0.4052], ["Co", "1d", 0.5, 0.5, 0.5], ["Pt", "2h", 0.5, 0.5, 0.1012], ["Pt", "2h", 0.5, 0.5, 0.3023]], "relaxed_in": "r²SCAN", "starting_structure": "a calculated one from the Alexandria database"}, "ground_state": {"method": "r²SCAN", "program": "dft", "energy_above_hull_meV_per_atom": 18, "magnetic_order": "antiferromagnetic"}, "notes_on_the_results": {"notes": ["The electrons settled in another state when they were calculated again."]}, "run_times": {"this_calculation": ["r²SCAN single point with electric field gradients, 3 runs (20 atoms, 578 k-points, spin-polarised, 800 eV cutoff): 2.5 to 4.9 min each on 16 vCPUs (AMD EPYC), summing to 11 min."]}}